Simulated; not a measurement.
{"formula": "Na2Cu2ZrS4", "space_group": "C2/m", "property": "point defect", "of": {"defect": "S vacancy", "site": ["S", "4i", 0.2045, 0, 0.2008]}, "method": {"name": "DD-RSH-CAM supercell at one k-point, with the atoms held where r²SCAN left them after a search in PBEsol, and corrected for its size", "program": "VASP 6.6.1, with our DFT code for the band gap and the permittivities, and pydefect 0.10.1 for the correction", "known_error": "Seven anion vacancies' levels were 0.2 eV from measured ones on average."}, "notes": ["The remaining notes are on the crystal's structure and ground state.", "r²SCAN puts Cu's and Ag's filled d levels too high, so such a compound's gap is typically 0.6 to 1.1 eV too narrow, and can close."], "caution": "Some of these results are doubtful; see the notes after them.", "structure": {"cell": {"a": 13.676, "b": 3.728, "c": 7.068, "beta": 112.45}, "sites": [["Na", "4i", 0.138, 0, 0.5591], ["Cu", "4i", 0.32, 0, 0.0116], ["Zr", "2a", 0, 0, 0], ["S", "4i", 0.2045, 0, 0.2008], ["S", "4i", 0.4891, 0, 0.2469]], "relaxed_in": "r²SCAN", "starting_structure": "a calculated one from the Materials Project"}, "values": {"host_band_gap_eV": 1.12, "stable_charges": [2, 0], "further_charges_may_be_stable": true, "transition_levels": [{"charges": "+2/0", "above_valence_band_eV": 0.98, "below_conduction_band_eV": 0.14}]}, "ground_state": {"method": "r²SCAN", "program": "our DFT code", "energy_above_hull_meV_per_atom": 1, "magnetic_order": "none"}, "notes_on_the_results": {"notes": ["Those differ slightly, which adds to the error of any difference between the runs, and can by itself fail a check.", "Charges from +2 to 0 were calculated, in a supercell of 54 atoms whose images lie 9.5 Å apart. There, at one mean-value k-point, away from Γ, VASP relaxed seven defect structures with PBEsol, and then, with r²SCAN, the best at each charge that the defect held. A relaxation stops, often at its first step in the second functional, once it is predicted to gain under 4 meV more in the first or 8 meV in the second, and that gain is counted. One that runs out of steps may have up to 50 meV left. The size correction (after Kumagai and Oba) uses a static permittivity of 12 to 33 by axis, from our DFT code's perturbation theory with r²SCAN. That functional gives this crystal a direct gap of only 0.11 eV, so the permittivity is a rough one, from a coarse k-mesh that avoids the points of high symmetry. Of two sites it is on the one that is lowest at a charge of +2, by 0.60 eV in PBEsol. Its other charges were started only there, and on another site its levels may differ.", "VASP then ran DD-RSH-CAM on two of the defect's structures and on the perfect cell, with the atoms held. Those are the states that were stable in r²SCAN or might become so, and the hybrid hasn't tested any other charge. The valence-band top is the perfect cell's highest level, moved by r²SCAN's step from its k-point to the true top, and the gap of 1.1 eV is DD-RSH-CAM's by our DFT code. DD-RSH-CAM's share of exact exchange falls from 100% at short range to 13% at long range, which is the inverse of the crystal's electronic permittivity, and is half way between at 0.4 Å. Where a band edge is made of d levels whose shell isn't full, DD-RSH-CAM's gap can be far too wide: by 1 to 3 eV in the monoxides from MnO to NiO (Liu et al., 2020, J. Phys.: Condens. Matter 32, 015502). In our tests it is 0.7 eV too wide in TiO₂, whose shell is empty, and in LiCoO₂, whose cobalt has no moment, it is 6.5 eV where HSE06 gives 4.2. In our tests DD-RSH-CAM gives Cu₂O its measured gap, but makes those of CuCl, CuBr and CuI 0.5 to 0.8 eV too wide.", "As the Fermi level rises through the gap, the defect's charge goes from +2 to 0. (+2/0) lies 0.98 eV above the valence-band top and 0.14 eV below the conduction-band bottom. It takes more than one electron at once, but there the charge +1 lies 0.09 eV higher by a hydrogen-like estimate, so near that a negative U isn't shown. No negative state was found to be stable in the gap.", "Counting from the valence-band top, the study from r²SCAN's energies, in HSE06's gap of 0.7 eV, has (+2/0) at 0.65 eV. That puts (+2/0) 0.08 eV below HSE06's conduction-band bottom.", "At a charge of +2, its 3 nearest Cu (at first 2.34 to 2.43 Å away) move about 0.45 Å outwards, and its nearest Zr (at first 2.61 Å away) moves about 0.4 Å outwards. At a charge of 0, its 3 nearest Cu (at first 2.34 to 2.43 Å away) move by up to 0.5 Å inwards, and its nearest Zr (at first 2.61 Å away) moves about 0.2 Å outwards.", "No run was made at a negative charge, since the search stops where PBEsol shows no level of the defect's own for more electrons, so such a state isn't ruled out."]}, "run_times": {"this_property": ["Our DFT code, r²SCAN DFPT permittivity and Born charges with their ground state (9 atoms, 240 k-points, 360-point k-mesh for the density and further k-points of its own for the field's response): 40 s on 16 vCPUs (AMD EPYC).", "Our DFT code, RPA@r²SCAN dielectric matrix at one q-point with its ground state (9 atoms, 6 k-points, 695 empty bands, 150 eV screening cutoff): 24 s on 16 vCPUs (Intel Xeon).", "Our DFT code, DD-RSH-CAM single point (9 atoms, 108 k-points): 3.4 min on 16 vCPUs (Intel Xeon).", "Our DFT code, DD-RSH-CAM's screened stand-in single point with band energies (9 atoms, 108 k-points, bands at 1 k-point): 95 s on 16 vCPUs (Intel Xeon).", "Our DFT code, r²SCAN single point (9 atoms, 60 k-points): 8 s on 4 vCPUs (Intel Xeon).", "Our DFT code, HSE06 single point with band energies, 2 runs (9 atoms, 108 k-points): 36 s (bands at 1 k-point) and 93 s (bands at 5 k-points) on 16 vCPUs.", "Our DFT code, HSE06 single point (9 atoms, 108 k-points): 43 s on 16 vCPUs (Intel Xeon).", "Our DFT code, r²SCAN single point with band energies (9 atoms, 108 k-points, bands at 4 k-points): 11 s on 4 vCPUs (Intel Xeon).", "Our DFT code, r²SCAN DFPT permittivity and Born charges with their ground state (9 atoms, 60 k-points): 48 s on 16 vCPUs (AMD EPYC).", "Our DFT code, r²SCAN DFPT Γ-point phonons with their ground state (9 atoms, 60 k-points): 7.0 min on 16 vCPUs (Intel Xeon).", "pydefect, finite-size charge corrections, 7 runs: 1 to 3 s each on 4 vCPUs, summing to 12 s.", "Its runs, timed or not, include those on the perfect crystal, and the semilocal search for the defect's structures."]}}